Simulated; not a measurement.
{"formula": "La2ZnGe3", "space_group": "Pmm2", "property": "orbital make-up of the electronic states", "method": {"name": "r²SCAN, with Löwdin's projections of the states", "program": "our DFT code", "known_error": "In our tests on 61 crystals, our DFT code and VASP agreed within 0.05 eV on a centre and 1 point on a share nine times in ten, but another choice of orbitals often changes a share by 10 to 60% of itself, and typically moves a centre by 0.1 eV, or by 0.3 for an early metal's d and 0.7 for a metal's p."}, "notes": ["Our DFT code projects the states on free atoms' orbitals, made orthogonal by Löwdin's method, and our own script averages over energy, so counts and shares are approximate.", "A shell's centre is the mean energy of the middle 80% of its filled states, over all its element's atoms, and its marks are the means around their 10% and 90% points. Its count includes its share of the bonds, so a formally empty shell has one too.", "In our tests against measurement (in arXiv:1505.05245 and arXiv:2007.11150), r²SCAN put the d states of Zn and Cd 1.6 to 3.2 eV too high.", "Energies are from the Fermi level, and states are counted down to −12 eV, or −17 for La 5d, Zn 3d, Ge 4s and Ge 4p. A shell may have gaps between its marks, so its centre is a mean and needn't be a level. Weight in a distant band can pull a mark far out, and the centre too.", "Densities of states are of both spins, and are converged to about 5%, except beside narrow peaks and in dips. Those at the Fermi level are averaged over about 0.1 eV, so beside a steep edge they take in its tail.", "The rest of the states lies in shells that aren't named, such as most elements' outer s, or in no orbital, as between the atoms. Most metals' empty p shells aren't projected on, so their neighbours' counts and shares take in part of that weight.", "The d shell of La is wide enough to take in part of the neighbours' states, so its weight in the filled states and at the Fermi level can be too high.", "The f shell of La is empty in the free atom, so its count is mixed in from other states, and its weight in the filled states and at the Fermi level depends much on the projection."], "values": {"filled_shells": {"La 5d": {"electrons_per_atom": 2.3, "centre_eV": -2.16, "lower_mark_eV": -7.7, "upper_mark_eV": -0.3}, "La 4f": {"electrons_per_atom": 0.1, "centre_eV": -1.79, "lower_mark_eV": -5.9, "upper_mark_eV": -0.2}, "Zn 3d": {"electrons_per_atom": 9.9, "centre_eV": -7.85, "lower_mark_eV": -8.2, "upper_mark_eV": -7.5}, "Ge 4s": {"electrons_per_atom": 1.3, "centre_eV": -9.06, "lower_mark_eV": -11.2, "upper_mark_eV": -4.2}, "Ge 4p": {"electrons_per_atom": 2.9, "centre_eV": -3.19, "lower_mark_eV": -7.3, "upper_mark_eV": -1.3}}, "states_at_the_fermi_level_per_eV_per_atom": 0.31, "mean_states_per_eV_per_atom_in_ranges_from_the_fermi_level": {"−1.5 to 0 eV": 0.41, "−0.3 to 0 eV": 0.44, "0 to 0.3 eV": 0.31, "0 to 1.5 eV": 0.57}, "shares_at_the_fermi_level_percent": {"La 5d": 52, "Ge 4p": 22, "La 4f": 8, "Ge 4s": 8, "Zn 3d": 1, "the rest": 10}, "states_at_the_fermi_level_per_eV_per_atom_of_its_element": {"La 5d": 0.48, "La 4f": 0.078, "Zn 3d": 0.009, "Ge 4s": 0.048, "Ge 4p": 0.14}}, "structure": {"cell": {"a": 4.416, "b": 4.339, "c": 7.288}, "sites": [["La", "1a", 0, 0, 0], ["La", "1b", 0, 0.5, 0.4876], ["Zn", "1c", 0.5, 0, 0.6656], ["Ge", "1c", 0.5, 0, 0.3313], ["Ge", "1d", 0.5, 0.5, 0.1597], ["Ge", "1d", 0.5, 0.5, 0.8188]], "relaxed_in": "r²SCAN", "starting_structure": "a calculated one from the Alexandria database"}, "ground_state": {"method": "r²SCAN", "program": "our DFT code", "energy_above_hull_meV_per_atom": 22, "magnetic_order": "none"}, "notes_on_the_results": {"notes": ["Within 1.5 eV of the Fermi level the density of states, per eV and atom and averaged over about 0.1 eV, is highest (0.92) at the upper end of that range. Within 1.5 eV of the Fermi level it is lowest (0.22) at −0.90 eV."]}, "run_times": {"this_property": ["Our DFT code, r²SCAN single point with density of states (6 atoms, 320 k-points, 2,025-point k-mesh for the density of states): 24 s on 16 vCPUs (AMD EPYC)."]}}